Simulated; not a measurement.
{"material": "amorphous Ge₃₇Si₁₈Se₄₅", "nominal_atomic_percent": {"Ge": 37.0, "Se": 45.0, "Si": 18.0}, "how_its_cells_were_made": "A learned potential (a NEP) cooled 6 melts of about 100 atoms (starting temperature 1200 K) at 0.7 K/ps, under 0.3 GPa, and another, PET-MAD, annealed them. VASP, in r²SCAN+rVV10 without spin, then relaxed each glass's atoms and volume at 0 K. The melts were cooled under a load, which was chosen to bring six trial glasses near their measured densities. So fast a quench leaves more disorder than a real glass has, and the composition may really crystallise or unmix.", "cell": "Number 2 of 6. One cell's values scatter about the glass's.", "atoms_in_the_cell": {"Ge": 37, "Se": 45, "Si": 18}, "structure": {"method": "A learned potential's quench, last relaxed in r²SCAN+rVV10 by our DFT code.", "cubic_cell_side_angstrom": 13.813, "positions_angstrom": {"Ge": [[3.19, 12.38, 10.6], [10.73, 8.25, 0.77], [3.48, 6.08, 4.85], [6.51, 10.31, 9.74], [12.84, 5.46, 2.59], [3.98, 3.1, 13.74], [7.52, 6.48, 10.9], [4.43, 7.24, 2.89], [0.06, 3.69, 1.11], [4.95, 3.65, 11.42], [1.74, 7.08, 9.74], [12.6, 3.13, 12.84], [2.87, 3.86, 3.8], [2.58, 6.85, 1.31], [5.17, 1.68, 1.66], [11.66, 0.92, 12.05], [5.02, 2.71, 3.84], [13.08, 7.07, 9.87], [7.68, 8.16, 2.65], [10.73, 4.27, 8.53], [4.71, 4.45, 8.41], [4.17, 10.12, 10.49], [6.89, 9.51, 7.44], [2.42, 4.36, 1.38], [0.29, 1.83, 8.84], [8.4, 5.68, 8.6], [5.41, 5.54, 6.22], [8.23, 8.24, 12.57], [1.35, 6.22, 6.01], [0.48, 7.43, 2.48], [13.42, 4.75, 5.02], [13.12, 13.76, 10.22], [2.7, 9.18, 8.69], [0.82, 2.58, 4.55], [13.63, 9.18, 4.16], [0.21, 9.03, 12.65], [7.14, 7.13, 6.89]], "Se": [[4.71, 10.22, 6.72], [3.94, 13.53, 2.18], [1.46, 10.92, 4.21], [12.01, 8.51, 11.43], [3.78, 2.36, 7.35], [5.85, 1.32, 11.54], [1.68, 5.2, 8.15], [7.21, 3.51, 8.66], [8.81, 7.35, 4.94], [6.38, 5.77, 2.3], [2.3, 1.52, 12.86], [0.52, 10.42, 9.09], [0.16, 3.51, 10.81], [6.9, 12.41, 0.04], [11.92, 2.27, 7.6], [11.15, 5.0, 12.38], [0.11, 11.4, 12.82], [6.62, 12.64, 9.09], [11.38, 12.67, 8.94], [8.5, 13.71, 2.96], [1.01, 0.51, 5.76], [11.03, 13.35, 0.11], [8.83, 0.58, 7.0], [2.49, 5.87, 11.72], [8.29, 10.92, 6.01], [3.47, 10.69, 0.47], [5.86, 7.89, 13.39], [0.3, 8.39, 6.5], [9.8, 1.81, 10.66], [10.64, 6.18, 2.2], [7.15, 4.51, 12.12], [0.27, 13.57, 2.12], [11.25, 2.06, 3.21], [5.73, 7.06, 9.45], [10.1, 10.22, 2.32], [5.58, 9.21, 3.45], [11.83, 12.26, 5.07], [11.53, 5.61, 6.44], [13.16, 9.07, 1.13], [8.63, 2.28, 0.37], [8.36, 10.21, 11.18], [3.0, 13.08, 8.32], [5.39, 13.27, 5.5], [10.56, 8.95, 7.88], [8.48, 3.7, 4.92]], "Si": [[7.54, 2.45, 6.62], [0.83, 11.93, 10.74], [6.41, 4.55, 4.31], [2.38, 7.79, 12.92], [12.18, 4.94, 10.35], [5.38, 1.69, 5.95], [4.02, 0.16, 12.17], [4.62, 12.64, 0.21], [9.8, 9.29, 5.71], [13.44, 1.88, 2.59], [10.38, 0.86, 8.66], [0.11, 12.79, 4.26], [11.36, 10.19, 4.19], [7.24, 0.59, 1.15], [12.27, 7.48, 7.66], [4.19, 9.24, 12.68], [5.0, 12.37, 7.55], [10.01, 0.96, 1.62]]}}, "density": {"method": "The volume that VASP's r²SCAN+rVV10 gave after the learned potential's quench.", "known_error": "It was about 4% under the measured density in 32 chalcogenide glasses and films.", "g_per_cm3": 4.25}, "thermal_conductivity": {"method": "Calculated by the harmonic theory of Allen and Feldman, in r²SCAN+rVV10 without spin, by our plane-wave PAW DFT code. That relaxed the cell's atoms again at its volume, to 0.003 eV/Å, and found its force constants by perturbation theory, at 300 eV and Γ. They were interpolated to 4×4×4 wavevectors. The long-ranged forces of the Born charges are left out in this cell, where the filled and empty levels at that k-point, which may be a defect's, lie within 0.5 eV, and the levels there are smeared by 0.05 eV. A mode's diffusivity sums its couplings to the others by the heat flux, and we gave that sum's delta function a Gaussian's standard deviation of 0.51 meV, which is four spacings of the lower half of the modes. The modes have Bose–Einstein statistics, and the structure is frozen at every temperature. Anharmonicity, the long free paths of sound waves, any electrons' heat and a film's interfaces are left out.", "known_error": "It usually reads low, and it failed its check on changes. For about 35 chalcogenide glasses and films at room temperature, it gave a median of about 0.75 of the measured value, and 0.6 to 1.15 for eight in ten. Most bulk selenides read about 0.7, as did Ge₂Sb₂Te₅, the best-measured film, while one laboratory's films and two Te-rich glasses mostly read high. It followed the changes among bulk Ge–Ga–Se glasses, but among like tellurides it did worse than assuming none. Other temperatures are unchecked, and many such glasses soften or crystallise below 600 K.", "at_300_k_w_per_m_k": 0.202, "along_x_y_and_z_at_300_k_w_per_m_k": [0.191, 0.214, 0.2], "by_temperature_w_per_m_k": {"100 K": 0.175, "150 K": 0.19, "200 K": 0.196, "250 K": 0.2, "300 K": 0.202, "400 K": 0.204, "500 K": 0.205, "600 K": 0.206}}, "run_times": ["r²SCAN+rVV10 relaxation, perturbation theory and Allen–Feldman sums in our DFT code (100 atoms): 730 s on 16 vCPUs (AMD EPYC)."]}